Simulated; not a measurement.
{"material": "amorphous Sr₀.₆Ti₀.₄O₁.₄ on GaN", "family": "amorphous insulators on GaN and silicon carbide", "design": {"channel": "GaN", "host": "Sr", "guest": "Ti", "share": 0.4, "nitrogen": 0}, "what": "one periodic stack of amorphous Sr₀.₆Ti₀.₄O₁.₄ and GaN(0001), with two interfaces", "formula": "Ga120Sr27Ti18H18N120O72", "method": "Quenched from the melt with the learned potential PET-MAD, and partly relaxed in r²SCAN with the channel's inner planes held. The barriers use this stack's line-up, HSE06 edges for the channel, and dielectric-dependent PBE0 edges for the vibrating glass. The channel is two mirrored halves, whose backs are capped with hydrogen and face each other across a gap.", "check_against_measurements": {"summary": "Barriers for holes were compared with 18 photoemission values from three groups, mostly of simple oxides on GaN. A change of insulator within one group's values was 0.63 eV off, against 1.03 eV for predicting no change, but among the metal oxides alone it was hardly better than predicting no change. Barriers for electrons failed the same check (1.6 eV off, no better than no change), and oxynitrides, the interface's own dipole and the other properties are unchecked.", "properties": {"barrier for holes": {"bar": "missed, with an error in a change of 0.63 eV, where 0.5 was allowed and predicting no change gives 1.03", "least_change_taken_as_resolved": "0.65 eV"}}, "failed": {"barrier for electrons": "an error in a change of 1.63 eV, against a bar of 0.50 and 1.60 for predicting no change"}}, "known_limit": "Against 12 measured cases on GaN and SiC, ten of this method's conduction edges were within about 0.8 eV, as often high as low. MgO's was about 3 eV too low, and that of an oxide of Al and Ti 1.5 eV too high. So a change in the barrier for electrons between insulators was no better than predicting none.", "caveats": ["By our own rule, a cell is partly crystallised if its cations' strongest Bragg peak is over half a perfect crystal's. Glassy ones have 0.15 to 0.4 of it, and some lie between.", "The hybrid's gaps of these glasses can miss those of real films by about 2 eV either way. Silica's is 9.9 eV against a measured 8.9 (Afanas'ev and Stesmans, 2000), and MgO's barriers on GaN are 2.3 eV for holes and 0.1 for electrons, against a measured 1.2 and 2.8 (Supardan and colleagues, 2019)."], "quench_ps": 13.8, "partly_crystallised": false, "strongest_bragg_peak_of_the_cations": 0.185, "barriers_ev": {"electrons": 1.635, "holes": 1.048}, "r2scan_gap_at_one_k_point_ev": 1.95, "largest_force_left_ev_angstrom": 0.239, "structure_from_learned_potential": {"lattice_angstrom": [[9.567, 5.524, 0.0], [-9.567, 5.524, 0.0], [0.0, 0.0, 49.328]], "sites_fractional": [["Ga", 0.0014, 0.5001, 0.5694], ["Ga", 0.1665, 0.8296, 0.5688], ["Ga", 0.0014, 0.0005, 0.5672], ["Ga", 0.1732, 0.336, 0.5711], ["Ga", 0.3319, 0.6683, 0.5685], ["Ga", 0.3371, 0.1692, 0.5707], ["Ga", 0.5037, 0.5028, 0.5687], ["Ga", 0.6679, 0.8348, 0.5666], ["Ga", 0.5014, 0.0044, 0.5711], ["Ga", 0.6691, 0.3332, 0.5687], ["Ga", 0.8354, 0.667, 0.5678], ["Ga", 0.8371, 0.1694, 0.568], ["N", 0.1658, 0.6647, 0.5549], ["N", 0.3335, 0.0008, 0.557], ["N", 0.1706, 0.1688, 0.5566], ["N", 0.337, 0.5031, 0.5564], ["N", 0.4994, 0.837, 0.5566], ["N", 0.5019, 0.3342, 0.5561], ["N", 0.6684, 0.6683, 0.5551], ["N", 0.8351, 0.002, 0.5546], ["N", 0.6687, 0.1672, 0.5562], ["N", 0.8355, 0.4983, 0.5556], ["N", 0.0016, 0.8334, 0.5555], ["N", 0.0063, 0.3355, 0.5566], ["Ga", 0.1662, 0.6662, 0.516], ["Ga", 0.3335, 0.0004, 0.517], ["Ga", 0.168, 0.1677, 0.5167], ["Ga", 0.3335, 0.5001, 0.5166], ["Ga", 0.4993, 0.8343, 0.5165], ["Ga", 0.5, 0.3331, 0.5165], ["Ga", 0.6667, 0.6664, 0.5158], ["Ga", 0.8338, 0.0005, 0.5156], ["Ga", 0.6666, 0.1664, 0.5164], ["Ga", 0.8338, 0.4993, 0.5162], ["Ga", 0.0004, 0.8332, 0.516], ["Ga", 0.0016, 0.3341, 0.5167], ["N", 0.0, 0.5, 0.5032], ["N", 0.1667, 0.8333, 0.5032], ["N", 0.0, 0.0, 0.5032], ["N", 0.1667, 0.3333, 0.5032], ["N", 0.3333, 0.6667, 0.5032], ["N", 0.3333, 0.1667, 0.5032], ["N", 0.5, 0.5, 0.5032], ["N", 0.6667, 0.8333, 0.5032], ["N", 0.5, 0.0, 0.5032], ["N", 0.6667, 0.3333, 0.5032], ["N", 0.8333, 0.6667, 0.5032], ["N", 0.8333, 0.1667, 0.5032], ["Ga", 0.0, 0.5, 0.4635], ["Ga", 0.1667, 0.8333, 0.4635], ["Ga", 0.0, 0.0, 0.4635], ["Ga", 0.1667, 0.3333, 0.4635], ["Ga", 0.3333, 0.6667, 0.4635], ["Ga", 0.3333, 0.1667, 0.4635], ["Ga", 0.5, 0.5, 0.4635], ["Ga", 0.6667, 0.8333, 0.4635], ["Ga", 0.5, 0.0, 0.4635], ["Ga", 0.6667, 0.3333, 0.4635], ["Ga", 0.8333, 0.6667, 0.4635], ["Ga", 0.8333, 0.1667, 0.4635], ["N", 0.1667, 0.6667, 0.4505], ["N", 0.3333, 1.0, 0.4505], ["N", 0.1667, 0.1667, 0.4505], ["N", 0.3333, 0.5, 0.4505], ["N", 0.5, 0.8333, 0.4505], ["N", 0.5, 0.3333, 0.4505], ["N", 0.6667, 0.6667, 0.4505], ["N", 0.8333, 1.0, 0.4505], ["N", 0.6667, 0.1667, 0.4505], ["N", 0.8333, 0.5, 0.4505], ["N", 0.0, 0.8333, 0.4505], ["N", 1.0, 0.3333, 0.4505], ["Ga", 0.1667, 0.6667, 0.4108], ["Ga", 0.3333, 1.0, 0.4108], ["Ga", 0.1667, 0.1667, 0.4108], ["Ga", 0.3333, 0.5, 0.4108], ["Ga", 0.5, 0.8333, 0.4108], ["Ga", 0.5, 0.3333, 0.4108], ["Ga", 0.6667, 0.6667, 0.4108], ["Ga", 0.8333, 1.0, 0.4108], ["Ga", 0.6667, 0.1667, 0.4108], ["Ga", 0.8333, 0.5, 0.4108], ["Ga", 0.0, 0.8333, 0.4108], ["Ga", 1.0, 0.3333, 0.4108], ["N", 0.0, 0.5, 0.3979], ["N", 0.1667, 0.8333, 0.3979], ["N", 0.0, 0.0, 0.3979], ["N", 0.1667, 0.3333, 0.3979], ["N", 0.3333, 0.6667, 0.3979], ["N", 0.3333, 0.1667, 0.3979], ["N", 0.5, 0.5, 0.3979], ["N", 0.6667, 0.8333, 0.3979], ["N", 0.5, 0.0, 0.3979], ["N", 0.6667, 0.3333, 0.3979], ["N", 0.8333, 0.6667, 0.3979], ["N", 0.8333, 0.1667, 0.3979], ["Ga", 0.0, 0.5, 0.3582], ["Ga", 0.1667, 0.8333, 0.3582], ["Ga", 0.0, 0.0, 0.3582], ["Ga", 0.1667, 0.3333, 0.3582], ["Ga", 0.3333, 0.6667, 0.3582], ["Ga", 0.3333, 0.1667, 0.3582], ["Ga", 0.5, 0.5, 0.3582], ["Ga", 0.6667, 0.8333, 0.3582], ["Ga", 0.5, 0.0, 0.3582], ["Ga", 0.6667, 0.3333, 0.3582], ["Ga", 0.8333, 0.6667, 0.3582], ["Ga", 0.8333, 0.1667, 0.3582], ["N", 0.1667, 0.6667, 0.3452], ["N", 0.3333, 1.0, 0.3452], ["N", 0.1667, 0.1667, 0.3452], ["N", 0.3333, 0.5, 0.3452], ["N", 0.5, 0.8333, 0.3452], ["N", 0.5, 0.3333, 0.3452], ["N", 0.6667, 0.6667, 0.3452], ["N", 0.8333, 1.0, 0.3452], ["N", 0.6667, 0.1667, 0.3452], ["N", 0.8333, 0.5, 0.3452], ["N", 0.0, 0.8333, 0.3452], ["N", 1.0, 0.3333, 0.3452], ["H", 0.3333, 1.0, 0.3245], ["H", 0.1667, 0.1667, 0.3245], ["H", 0.3333, 0.5, 0.3245], ["H", 0.5, 0.8333, 0.3245], ["H", 0.6667, 0.6667, 0.3245], ["H", 0.6667, 0.1667, 0.3245], ["H", 0.8333, 0.5, 0.3245], ["H", 0.0, 0.8333, 0.3245], ["H", 1.0, 0.3333, 0.3245], ["Ga", 0.9995, 0.4946, 0.997], ["Ga", 0.1656, 0.8265, 0.9997], ["Ga", 0.0024, 0.0004, 0.0092], ["Ga", 0.1631, 0.3289, 0.9991], ["Ga", 0.334, 0.6654, 0.0008], ["Ga", 0.3317, 0.1624, 0.0012], ["Ga", 0.5005, 0.4985, 0.0], ["Ga", 0.67, 0.8359, 0.0005], ["Ga", 0.503, 0.9987, 0.0034], ["Ga", 0.6598, 0.3282, 0.9965], ["Ga", 0.8329, 0.6679, 0.9961], ["Ga", 0.8325, 0.1733, 0.9998], ["N", 0.1647, 0.6615, 0.0125], ["N", 0.3305, 0.9949, 0.0138], ["N", 0.1688, 0.1676, 0.0143], ["N", 0.3306, 0.4951, 0.0125], ["N", 0.5025, 0.8307, 0.0142], ["N", 0.4965, 0.3311, 0.0128], ["N", 0.6686, 0.6674, 0.0124], ["N", 0.8348, 0.0034, 0.0128], ["N", 0.6664, 0.1691, 0.0137], ["N", 0.8321, 0.4992, 0.0103], ["N", 0.001, 0.8311, 0.0128], ["N", 0.0013, 0.3334, 0.0134], ["Ga", 0.1658, 0.6649, 0.0522], ["Ga", 0.3325, 0.9991, 0.053], ["Ga", 0.1696, 0.1698, 0.054], ["Ga", 0.3331, 0.4991, 0.0523], ["Ga", 0.5, 0.8324, 0.0533], ["Ga", 0.5009, 0.3336, 0.0523], ["Ga", 0.6675, 0.6664, 0.0521], ["Ga", 0.8309, 0.0008, 0.0535], ["Ga", 0.6672, 0.1686, 0.0527], ["Ga", 0.8331, 0.4993, 0.0507], ["Ga", 0.9998, 0.8296, 0.0533], ["Ga", 0.0006, 0.3343, 0.0523], ["N", 0.0, 0.5, 0.0656], ["N", 0.1667, 0.8333, 0.0656], ["N", 0.0, 0.0, 0.0656], ["N", 0.1667, 0.3333, 0.0656], ["N", 0.3333, 0.6667, 0.0656], ["N", 0.3333, 0.1667, 0.0656], ["N", 0.5, 0.5, 0.0656], ["N", 0.6667, 0.8333, 0.0656], ["N", 0.5, 0.0, 0.0656], ["N", 0.6667, 0.3333, 0.0656], ["N", 0.8333, 0.6667, 0.0656], ["N", 0.8333, 0.1667, 0.0656], ["Ga", 0.0, 0.5, 0.1053], ["Ga", 0.1667, 0.8333, 0.1053], ["Ga", 0.0, 0.0, 0.1053], ["Ga", 0.1667, 0.3333, 0.1053], ["Ga", 0.3333, 0.6667, 0.1053], ["Ga", 0.3333, 0.1667, 0.1053], ["Ga", 0.5, 0.5, 0.1053], ["Ga", 0.6667, 0.8333, 0.1053], ["Ga", 0.5, 0.0, 0.1053], ["Ga", 0.6667, 0.3333, 0.1053], ["Ga", 0.8333, 0.6667, 0.1053], ["Ga", 0.8333, 0.1667, 0.1053], ["N", 0.1667, 0.6667, 0.1183], ["N", 0.3333, 1.0, 0.1183], ["N", 0.1667, 0.1667, 0.1183], ["N", 0.3333, 0.5, 0.1183], ["N", 0.5, 0.8333, 0.1183], ["N", 0.5, 0.3333, 0.1183], ["N", 0.6667, 0.6667, 0.1183], ["N", 0.8333, 1.0, 0.1183], ["N", 0.6667, 0.1667, 0.1183], ["N", 0.8333, 0.5, 0.1183], ["N", 0.0, 0.8333, 0.1183], ["N", 1.0, 0.3333, 0.1183], ["Ga", 0.1667, 0.6667, 0.158], ["Ga", 0.3333, 1.0, 0.158], ["Ga", 0.1667, 0.1667, 0.158], ["Ga", 0.3333, 0.5, 0.158], ["Ga", 0.5, 0.8333, 0.158], ["Ga", 0.5, 0.3333, 0.158], ["Ga", 0.6667, 0.6667, 0.158], ["Ga", 0.8333, 1.0, 0.158], ["Ga", 0.6667, 0.1667, 0.158], ["Ga", 0.8333, 0.5, 0.158], ["Ga", 0.0, 0.8333, 0.158], ["Ga", 1.0, 0.3333, 0.158], ["N", 0.0, 0.5, 0.1709], ["N", 0.1667, 0.8333, 0.1709], ["N", 0.0, 0.0, 0.1709], ["N", 0.1667, 0.3333, 0.1709], ["N", 0.3333, 0.6667, 0.1709], ["N", 0.3333, 0.1667, 0.1709], ["N", 0.5, 0.5, 0.1709], ["N", 0.6667, 0.8333, 0.1709], ["N", 0.5, 0.0, 0.1709], ["N", 0.6667, 0.3333, 0.1709], ["N", 0.8333, 0.6667, 0.1709], ["N", 0.8333, 0.1667, 0.1709], ["Ga", 0.0, 0.5, 0.2106], ["Ga", 0.1667, 0.8333, 0.2106], ["Ga", 0.0, 0.0, 0.2106], ["Ga", 0.1667, 0.3333, 0.2106], ["Ga", 0.3333, 0.6667, 0.2106], ["Ga", 0.3333, 0.1667, 0.2106], ["Ga", 0.5, 0.5, 0.2106], ["Ga", 0.6667, 0.8333, 0.2106], ["Ga", 0.5, 0.0, 0.2106], ["Ga", 0.6667, 0.3333, 0.2106], ["Ga", 0.8333, 0.6667, 0.2106], ["Ga", 0.8333, 0.1667, 0.2106], ["N", 0.1667, 0.6667, 0.2236], ["N", 0.3333, 1.0, 0.2236], ["N", 0.1667, 0.1667, 0.2236], ["N", 0.3333, 0.5, 0.2236], ["N", 0.5, 0.8333, 0.2236], ["N", 0.5, 0.3333, 0.2236], ["N", 0.6667, 0.6667, 0.2236], ["N", 0.8333, 1.0, 0.2236], ["N", 0.6667, 0.1667, 0.2236], ["N", 0.8333, 0.5, 0.2236], ["N", 0.0, 0.8333, 0.2236], ["N", 1.0, 0.3333, 0.2236], ["H", 0.3333, 1.0, 0.2443], ["H", 0.1667, 0.1667, 0.2443], ["H", 0.3333, 0.5, 0.2443], ["H", 0.5, 0.8333, 0.2443], ["H", 0.6667, 0.6667, 0.2443], ["H", 0.6667, 0.1667, 0.2443], ["H", 0.8333, 0.5, 0.2443], ["H", 0.0, 0.8333, 0.2443], ["H", 1.0, 0.3333, 0.2443], ["O", 0.903, 0.3504, 0.6916], ["Ti", 0.671, 0.4983, 0.6223], ["O", 0.8554, 0.7049, 0.9601], ["O", 0.0596, 0.1696, 0.8532], ["O", 0.6017, 0.6782, 0.6863], ["O", 0.734, 0.5737, 0.6559], ["O", 0.6123, 0.9907, 0.8702], ["O", 0.1525, 0.552, 0.6551], ["O", 0.8361, 0.0102, 0.6542], ["O", 0.9832, 0.9926, 0.6047], ["O", 0.2045, 0.2068, 0.6552], ["O", 0.3835, 0.9985, 0.9181], ["O", 0.7166, 0.7064, 0.7642], ["Sr", 0.95, 0.4801, 0.8077], ["Ti", 0.1087, 0.0675, 0.8754], ["Ti", 0.2608, 0.6413, 0.8482], ["O", 0.3985, 0.1984, 0.7474], ["O", 0.2046, 0.3423, 0.6082], ["Sr", 0.3152, 0.5636, 0.6925], ["O", 0.5191, 0.5068, 0.6066], ["O", 0.0103, 0.4774, 0.96], ["Ti", 0.0037, 0.2951, 0.9418], ["O", 0.7469, 0.3288, 0.8404], ["O", 0.4929, 0.9917, 0.9665], ["Sr", 0.5436, 0.9112, 0.8226], ["Sr", 0.1977, 0.9096, 0.8089], ["Sr", 0.0049, 0.3121, 0.6413], ["Ti", 0.5989, 0.281, 0.8158], ["Ti", 0.5297, 0.1778, 0.6314], ["O", 0.965, 0.9141, 0.8934], ["O", 0.009, 0.3398, 0.7791], ["Sr", 0.8177, 0.4931, 0.9368], ["Sr", 0.7395, 0.6473, 0.8118], ["O", 0.2102, 0.845, 0.7626], ["Sr", 0.9891, 0.9058, 0.748], ["O", 0.5152, 0.8262, 0.769], ["O", 0.1599, 0.7851, 0.6591], ["Ti", 0.5582, 0.5019, 0.6781], ["O", 0.4034, 0.484, 0.6556], ["Sr", 0.1495, 0.9771, 0.6326], ["O", 0.7195, 0.6042, 0.862], ["Sr", 0.4763, 0.03, 0.7528], ["O", 0.6763, 0.8477, 0.9621], ["Sr", 0.9313, 0.9392, 0.9401], ["O", 0.6638, 0.1972, 0.6568], ["O", 0.1357, 0.1693, 0.7313], ["Ti", 0.7036, 0.4336, 0.8693], ["Sr", 0.3204, 0.1814, 0.6966], ["O", 0.5058, 0.5192, 0.9623], ["Ti", 0.7145, 0.2663, 0.6917], ["O", 0.3462, 0.4027, 0.7716], ["Sr", 0.4326, 0.0841, 0.8735], ["Ti", 0.8327, 0.9989, 0.6185], ["O", 0.8103, 0.9809, 0.743], ["Sr", 0.0004, 0.7345, 0.8676], ["O", 0.3159, 0.6738, 0.6061], ["O", 0.0085, 0.7343, 0.7201], ["O", 0.756, 0.9126, 0.8035], ["O", 0.0848, 0.414, 0.9134], ["Sr", 0.3189, 0.3786, 0.8543], ["O", 0.5074, 0.6948, 0.915], ["O", 0.2021, 0.6137, 0.7307], ["O", 0.6779, 0.8506, 0.6041], ["Ti", 0.6924, 0.8559, 0.7684], ["Sr", 0.2111, 0.6525, 0.9255], ["O", 0.6627, 0.3352, 0.6071], ["Sr", 0.6849, 0.927, 0.6934], ["O", 0.3633, 0.6741, 0.9637], ["O", 0.4986, 0.0946, 0.8063], ["O", 0.4378, 0.4237, 0.7068], ["O", 0.0165, 0.5015, 0.6073], ["Sr", 0.9364, 0.5886, 0.68], ["O", 0.8128, 0.6347, 0.6042], ["Ti", 0.33, 0.3248, 0.6316], ["O", 0.9082, 0.1414, 0.9184], ["Sr", 0.6532, 0.0464, 0.929], ["O", 0.4449, 0.8177, 0.6728], ["O", 0.3128, 0.9208, 0.7103], ["O", 0.9694, 0.7051, 0.8184], ["O", 0.429, 0.6413, 0.8505], ["Ti", 0.5205, 0.6829, 0.9499], ["Sr", 0.5036, 0.706, 0.6344], ["Ti", 0.1764, 0.7639, 0.7305], ["O", 0.2606, 0.2031, 0.8927], ["O", 0.8311, 0.1896, 0.9634], ["Sr", 0.9471, 0.2442, 0.7349], ["O", 0.1867, 0.9854, 0.8554], ["Sr", 0.2834, 0.5841, 0.7754], ["O", 0.2839, 0.7381, 0.8167], ["Ti", 0.1607, 0.6511, 0.6242], ["O", 0.1528, 0.8004, 0.6055], ["O", 0.1338, 0.2799, 0.9627], ["Ti", 0.3394, 0.9876, 0.9522], ["Ti", 0.3317, 0.8904, 0.6737], ["O", 0.8683, 0.4914, 0.8867], ["O", 0.6891, 0.4129, 0.7901], ["O", 0.5061, 0.3303, 0.8391], ["Sr", 0.4245, 0.3133, 0.9323], ["O", 0.3488, 0.1815, 0.6087], ["O", 0.1422, 0.084, 0.785], ["Sr", 0.5855, 0.4553, 0.7462], ["O", 0.3811, 0.0572, 0.6584], ["O", 0.6717, 0.4028, 0.7006], ["Sr", 0.9843, 0.1464, 0.8065], ["O", 0.5083, 0.3354, 0.6482], ["Ti", 0.2577, 0.2221, 0.7603], ["Sr", 0.9394, 0.2947, 0.8755], ["O", 0.8502, 0.1613, 0.6054], ["O", 0.6266, 0.3218, 0.9605], ["O", 0.5862, 0.3311, 0.8958], ["O", 0.5097, 0.0432, 0.6079], ["O", 0.1838, 0.823, 0.9618], ["O", 0.3011, 0.1243, 0.9642], ["Sr", 0.6465, 0.7872, 0.8761], ["O", 0.6665, 0.1293, 0.717], ["O", 0.2136, 0.7141, 0.8762], ["O", 0.1249, 0.46, 0.8418]]}, "structure_after_r2scan": {"lattice_angstrom": [[9.567, 5.524, 0.0], [-9.567, 5.524, 0.0], [0.0, 0.0, 49.328]], "sites_fractional": [["Ga", 0.0003, 0.5009, 0.5692], ["Ga", 0.1652, 0.8307, 0.5687], ["Ga", 0.9992, 0.0009, 0.5671], ["Ga", 0.1712, 0.3364, 0.5708], ["Ga", 0.3304, 0.669, 0.5687], ["Ga", 0.3352, 0.1698, 0.5706], ["Ga", 0.5016, 0.5037, 0.5684], ["Ga", 0.6661, 0.8352, 0.5666], ["Ga", 0.4996, 0.0054, 0.5708], ["Ga", 0.6674, 0.3346, 0.5688], ["Ga", 0.8336, 0.6672, 0.5678], ["Ga", 0.8355, 0.1701, 0.5679], ["N", 0.1649, 0.6657, 0.5549], ["N", 0.332, 0.0017, 0.5568], ["N", 0.1688, 0.1691, 0.5565], ["N", 0.335, 0.5038, 0.5563], ["N", 0.4979, 0.8377, 0.5565], ["N", 0.5004, 0.3351, 0.556], ["N", 0.667, 0.669, 0.5549], ["N", 0.8334, 0.0026, 0.5545], ["N", 0.6674, 0.1685, 0.5562], ["N", 0.8342, 0.499, 0.5556], ["N", 1.0, 0.8339, 0.5555], ["N", 0.0046, 0.336, 0.5565], ["Ga", 0.1662, 0.6664, 0.516], ["Ga", 0.3333, 0.0006, 0.517], ["Ga", 0.1678, 0.1677, 0.5168], ["Ga", 0.3333, 0.5004, 0.5166], ["Ga", 0.499, 0.8343, 0.5166], ["Ga", 0.4998, 0.3332, 0.5165], ["Ga", 0.6666, 0.6666, 0.5158], ["Ga", 0.8335, 0.0006, 0.5156], ["Ga", 0.6664, 0.1667, 0.5165], ["Ga", 0.8336, 0.4994, 0.5163], ["Ga", 0.0002, 0.8332, 0.5161], ["Ga", 0.0014, 0.3342, 0.5167], ["N", 0.0, 0.5, 0.5032], ["N", 0.1667, 0.8333, 0.5032], ["N", 0.0, 0.0, 0.5032], ["N", 0.1667, 0.3333, 0.5032], ["N", 0.3333, 0.6667, 0.5032], ["N", 0.3333, 0.1667, 0.5032], ["N", 0.5, 0.5, 0.5032], ["N", 0.6667, 0.8333, 0.5032], ["N", 0.5, 0.0, 0.5032], ["N", 0.6667, 0.3333, 0.5032], ["N", 0.8333, 0.6667, 0.5032], ["N", 0.8333, 0.1667, 0.5032], ["Ga", 0.0, 0.5, 0.4635], ["Ga", 0.1667, 0.8333, 0.4635], ["Ga", 0.0, 0.0, 0.4635], ["Ga", 0.1667, 0.3333, 0.4635], ["Ga", 0.3333, 0.6667, 0.4635], ["Ga", 0.3333, 0.1667, 0.4635], ["Ga", 0.5, 0.5, 0.4635], ["Ga", 0.6667, 0.8333, 0.4635], ["Ga", 0.5, 0.0, 0.4635], ["Ga", 0.6667, 0.3333, 0.4635], ["Ga", 0.8333, 0.6667, 0.4635], ["Ga", 0.8333, 0.1667, 0.4635], ["N", 0.1667, 0.6667, 0.4505], ["N", 0.3333, 1.0, 0.4505], ["N", 0.1667, 0.1667, 0.4505], ["N", 0.3333, 0.5, 0.4505], ["N", 0.5, 0.8333, 0.4505], ["N", 0.5, 0.3333, 0.4505], ["N", 0.6667, 0.6667, 0.4505], ["N", 0.8333, 1.0, 0.4505], ["N", 0.6667, 0.1667, 0.4505], ["N", 0.8333, 0.5, 0.4505], ["N", 0.0, 0.8333, 0.4505], ["N", 1.0, 0.3333, 0.4505], ["Ga", 0.1667, 0.6667, 0.4108], ["Ga", 0.3333, 1.0, 0.4108], ["Ga", 0.1667, 0.1667, 0.4108], ["Ga", 0.3333, 0.5, 0.4108], ["Ga", 0.5, 0.8333, 0.4108], ["Ga", 0.5, 0.3333, 0.4108], ["Ga", 0.6667, 0.6667, 0.4108], ["Ga", 0.8333, 1.0, 0.4108], ["Ga", 0.6667, 0.1667, 0.4108], ["Ga", 0.8333, 0.5, 0.4108], ["Ga", 0.0, 0.8333, 0.4108], ["Ga", 1.0, 0.3333, 0.4108], ["N", 0.0, 0.5, 0.3979], ["N", 0.1667, 0.8333, 0.3979], ["N", 0.0, 0.0, 0.3979], ["N", 0.1667, 0.3333, 0.3979], ["N", 0.3333, 0.6667, 0.3979], ["N", 0.3333, 0.1667, 0.3979], ["N", 0.5, 0.5, 0.3979], ["N", 0.6667, 0.8333, 0.3979], ["N", 0.5, 0.0, 0.3979], ["N", 0.6667, 0.3333, 0.3979], ["N", 0.8333, 0.6667, 0.3979], ["N", 0.8333, 0.1667, 0.3979], ["Ga", 0.0, 0.5, 0.3582], ["Ga", 0.1667, 0.8333, 0.3582], ["Ga", 0.0, 0.0, 0.3582], ["Ga", 0.1667, 0.3333, 0.3582], ["Ga", 0.3333, 0.6667, 0.3582], ["Ga", 0.3333, 0.1667, 0.3582], ["Ga", 0.5, 0.5, 0.3582], ["Ga", 0.6667, 0.8333, 0.3582], ["Ga", 0.5, 0.0, 0.3582], ["Ga", 0.6667, 0.3333, 0.3582], ["Ga", 0.8333, 0.6667, 0.3582], ["Ga", 0.8333, 0.1667, 0.3582], ["N", 0.1667, 0.6667, 0.3452], ["N", 0.3333, 1.0, 0.3452], ["N", 0.1667, 0.1667, 0.3452], ["N", 0.3333, 0.5, 0.3452], ["N", 0.5, 0.8333, 0.3452], ["N", 0.5, 0.3333, 0.3452], ["N", 0.6667, 0.6667, 0.3452], ["N", 0.8333, 1.0, 0.3452], ["N", 0.6667, 0.1667, 0.3452], ["N", 0.8333, 0.5, 0.3452], ["N", 0.0, 0.8333, 0.3452], ["N", 1.0, 0.3333, 0.3452], ["H", 0.3333, 1.0, 0.3245], ["H", 0.1667, 0.1667, 0.3245], ["H", 0.3333, 0.5, 0.3245], ["H", 0.5, 0.8333, 0.3245], ["H", 0.6667, 0.6667, 0.3245], ["H", 0.6667, 0.1667, 0.3245], ["H", 0.8333, 0.5, 0.3245], ["H", 0.0, 0.8333, 0.3245], ["H", 1.0, 0.3333, 0.3245], ["Ga", 0.998, 0.4954, 0.9974], ["Ga", 0.1652, 0.8272, 0.0002], ["Ga", 0.003, 0.9988, 0.0095], ["Ga", 0.1636, 0.3295, 0.9987], ["Ga", 0.3324, 0.6636, 0.001], ["Ga", 0.3329, 0.1647, 0.0], ["Ga", 0.5016, 0.498, 0.9998], ["Ga", 0.6666, 0.832, 0.001], ["Ga", 0.5006, 0.9968, 0.0021], ["Ga", 0.6657, 0.3249, 0.9971], ["Ga", 0.8327, 0.6696, 0.9968], ["Ga", 0.8378, 0.165, 0.9983], ["N", 0.1639, 0.661, 0.0125], ["N", 0.3309, 0.9974, 0.0135], ["N", 0.1692, 0.1677, 0.0139], ["N", 0.332, 0.4948, 0.0127], ["N", 0.5, 0.8299, 0.0141], ["N", 0.5006, 0.3307, 0.012], ["N", 0.667, 0.6654, 0.013], ["N", 0.8337, 0.9968, 0.0137], ["N", 0.6705, 0.163, 0.0129], ["N", 0.8326, 0.5, 0.0105], ["N", 0.0007, 0.8297, 0.0135], ["N", 0.0002, 0.3327, 0.0127], ["Ga", 0.1656, 0.6647, 0.0522], ["Ga", 0.3329, 0.9997, 0.0527], ["Ga", 0.1699, 0.17, 0.0537], ["Ga", 0.3333, 0.4991, 0.0522], ["Ga", 0.4998, 0.8329, 0.0531], ["Ga", 0.5012, 0.3335, 0.0519], ["Ga", 0.667, 0.6661, 0.0523], ["Ga", 0.8307, 0.0001, 0.0536], ["Ga", 0.6677, 0.1673, 0.0522], ["Ga", 0.8333, 0.4998, 0.0509], ["Ga", 0.9996, 0.8295, 0.0535], ["Ga", 1.0, 0.3339, 0.0519], ["N", 0.0, 0.5, 0.0656], ["N", 0.1667, 0.8333, 0.0656], ["N", 0.0, 0.0, 0.0656], ["N", 0.1667, 0.3333, 0.0656], ["N", 0.3333, 0.6667, 0.0656], ["N", 0.3333, 0.1667, 0.0656], ["N", 0.5, 0.5, 0.0656], ["N", 0.6667, 0.8333, 0.0656], ["N", 0.5, 0.0, 0.0656], ["N", 0.6667, 0.3333, 0.0656], ["N", 0.8333, 0.6667, 0.0656], ["N", 0.8333, 0.1667, 0.0656], ["Ga", 0.0, 0.5, 0.1053], ["Ga", 0.1667, 0.8333, 0.1053], ["Ga", 0.0, 0.0, 0.1053], ["Ga", 0.1667, 0.3333, 0.1053], ["Ga", 0.3333, 0.6667, 0.1053], ["Ga", 0.3333, 0.1667, 0.1053], ["Ga", 0.5, 0.5, 0.1053], ["Ga", 0.6667, 0.8333, 0.1053], ["Ga", 0.5, 0.0, 0.1053], ["Ga", 0.6667, 0.3333, 0.1053], ["Ga", 0.8333, 0.6667, 0.1053], ["Ga", 0.8333, 0.1667, 0.1053], ["N", 0.1667, 0.6667, 0.1183], ["N", 0.3333, 1.0, 0.1183], ["N", 0.1667, 0.1667, 0.1183], ["N", 0.3333, 0.5, 0.1183], ["N", 0.5, 0.8333, 0.1183], ["N", 0.5, 0.3333, 0.1183], ["N", 0.6667, 0.6667, 0.1183], ["N", 0.8333, 1.0, 0.1183], ["N", 0.6667, 0.1667, 0.1183], ["N", 0.8333, 0.5, 0.1183], ["N", 0.0, 0.8333, 0.1183], ["N", 1.0, 0.3333, 0.1183], ["Ga", 0.1667, 0.6667, 0.158], ["Ga", 0.3333, 1.0, 0.158], ["Ga", 0.1667, 0.1667, 0.158], ["Ga", 0.3333, 0.5, 0.158], ["Ga", 0.5, 0.8333, 0.158], ["Ga", 0.5, 0.3333, 0.158], ["Ga", 0.6667, 0.6667, 0.158], ["Ga", 0.8333, 1.0, 0.158], ["Ga", 0.6667, 0.1667, 0.158], ["Ga", 0.8333, 0.5, 0.158], ["Ga", 0.0, 0.8333, 0.158], ["Ga", 1.0, 0.3333, 0.158], ["N", 0.0, 0.5, 0.1709], ["N", 0.1667, 0.8333, 0.1709], ["N", 0.0, 0.0, 0.1709], ["N", 0.1667, 0.3333, 0.1709], ["N", 0.3333, 0.6667, 0.1709], ["N", 0.3333, 0.1667, 0.1709], ["N", 0.5, 0.5, 0.1709], ["N", 0.6667, 0.8333, 0.1709], ["N", 0.5, 0.0, 0.1709], ["N", 0.6667, 0.3333, 0.1709], ["N", 0.8333, 0.6667, 0.1709], ["N", 0.8333, 0.1667, 0.1709], ["Ga", 0.0, 0.5, 0.2106], ["Ga", 0.1667, 0.8333, 0.2106], ["Ga", 0.0, 0.0, 0.2106], ["Ga", 0.1667, 0.3333, 0.2106], ["Ga", 0.3333, 0.6667, 0.2106], ["Ga", 0.3333, 0.1667, 0.2106], ["Ga", 0.5, 0.5, 0.2106], ["Ga", 0.6667, 0.8333, 0.2106], ["Ga", 0.5, 0.0, 0.2106], ["Ga", 0.6667, 0.3333, 0.2106], ["Ga", 0.8333, 0.6667, 0.2106], ["Ga", 0.8333, 0.1667, 0.2106], ["N", 0.1667, 0.6667, 0.2236], ["N", 0.3333, 1.0, 0.2236], ["N", 0.1667, 0.1667, 0.2236], ["N", 0.3333, 0.5, 0.2236], ["N", 0.5, 0.8333, 0.2236], ["N", 0.5, 0.3333, 0.2236], ["N", 0.6667, 0.6667, 0.2236], ["N", 0.8333, 1.0, 0.2236], ["N", 0.6667, 0.1667, 0.2236], ["N", 0.8333, 0.5, 0.2236], ["N", 0.0, 0.8333, 0.2236], ["N", 1.0, 0.3333, 0.2236], ["H", 0.3333, 1.0, 0.2443], ["H", 0.1667, 0.1667, 0.2443], ["H", 0.3333, 0.5, 0.2443], ["H", 0.5, 0.8333, 0.2443], ["H", 0.6667, 0.6667, 0.2443], ["H", 0.6667, 0.1667, 0.2443], ["H", 0.8333, 0.5, 0.2443], ["H", 0.0, 0.8333, 0.2443], ["H", 1.0, 0.3333, 0.2443], ["O", 0.8876, 0.3563, 0.6908], ["Ti", 0.6628, 0.5018, 0.6221], ["O", 0.8469, 0.7109, 0.961], ["O", 0.0471, 0.186, 0.852], ["O", 0.5887, 0.6807, 0.6866], ["O", 0.7223, 0.5813, 0.6554], ["O", 0.5497, 0.9725, 0.8674], ["O", 0.1464, 0.5545, 0.655], ["O", 0.8273, 0.0101, 0.6542], ["O", 0.978, 0.9927, 0.6045], ["O", 0.195, 0.2077, 0.6548], ["O", 0.3421, 0.9679, 0.9169], ["O", 0.7011, 0.717, 0.7637], ["Sr", 0.9262, 0.498, 0.8039], ["Ti", 0.0848, 0.0756, 0.8738], ["Ti", 0.2458, 0.6442, 0.8438], ["O", 0.3784, 0.2033, 0.7474], ["O", 0.1979, 0.3431, 0.6078], ["Sr", 0.3075, 0.5709, 0.6928], ["O", 0.5122, 0.5101, 0.6062], ["O", 0.0006, 0.4786, 0.9595], ["Ti", 0.0184, 0.3381, 0.9412], ["O", 0.7412, 0.3512, 0.8402], ["O", 0.474, 0.9842, 0.9654], ["Sr", 0.5244, 0.9241, 0.8202], ["Sr", 0.1736, 0.9212, 0.8082], ["Sr", 0.9984, 0.3154, 0.6411], ["Ti", 0.5893, 0.2951, 0.8163], ["Ti", 0.5187, 0.179, 0.6306], ["O", 0.939, 0.9375, 0.8941], ["O", 0.9899, 0.3574, 0.7762], ["Sr", 0.7819, 0.4984, 0.9352], ["Sr", 0.7215, 0.6677, 0.8119], ["O", 0.1838, 0.8532, 0.762], ["Sr", 0.9696, 0.9125, 0.7468], ["O", 0.4977, 0.8332, 0.7677], ["O", 0.1511, 0.7873, 0.6591], ["Ti", 0.5466, 0.5043, 0.6783], ["O", 0.393, 0.4871, 0.6553], ["Sr", 0.1415, 0.9777, 0.6327], ["O", 0.6944, 0.6097, 0.8618], ["Sr", 0.4608, 0.038, 0.7519], ["O", 0.6633, 0.8392, 0.963], ["Sr", 0.9009, 0.9399, 0.9426], ["O", 0.6547, 0.2019, 0.656], ["O", 0.1184, 0.1754, 0.7302], ["Ti", 0.679, 0.4414, 0.8702], ["Sr", 0.3044, 0.1831, 0.6967], ["O", 0.5079, 0.5186, 0.962], ["Ti", 0.6989, 0.2726, 0.6907], ["O", 0.3253, 0.4083, 0.7708], ["Sr", 0.4083, 0.0951, 0.8751], ["Ti", 0.8279, 0.9994, 0.6186], ["O", 0.7921, 0.9895, 0.7419], ["Sr", 0.9757, 0.7414, 0.8675], ["O", 0.3139, 0.6762, 0.6062], ["O", 0.9917, 0.7426, 0.7185], ["O", 0.741, 0.9263, 0.8024], ["O", 0.1506, 0.4342, 0.9155], ["Sr", 0.3059, 0.3829, 0.8509], ["O", 0.4856, 0.6853, 0.9153], ["O", 0.1872, 0.6246, 0.7297], ["O", 0.6733, 0.8516, 0.6039], ["Ti", 0.6753, 0.866, 0.7676], ["Sr", 0.2391, 0.6839, 0.9212], ["O", 0.6551, 0.3383, 0.6068], ["Sr", 0.6724, 0.9319, 0.6933], ["O", 0.3524, 0.6676, 0.9639], ["O", 0.5018, 0.1174, 0.8032], ["O", 0.4204, 0.4258, 0.7064], ["O", 0.0142, 0.5041, 0.6069], ["Sr", 0.9253, 0.5942, 0.6789], ["O", 0.8074, 0.636, 0.604], ["Ti", 0.3232, 0.328, 0.6316], ["O", 0.8816, 0.2569, 0.9154], ["Sr", 0.6583, 0.116, 0.9336], ["O", 0.4349, 0.822, 0.6725], ["O", 0.2978, 0.928, 0.71], ["O", 0.9497, 0.7189, 0.8185], ["O", 0.4123, 0.6446, 0.8476], ["Ti", 0.51, 0.6794, 0.9502], ["Sr", 0.5015, 0.7112, 0.6351], ["Ti", 0.1583, 0.7726, 0.7299], ["O", 0.2413, 0.2064, 0.8904], ["O", 0.8622, 0.1481, 0.9623], ["Sr", 0.9302, 0.2513, 0.7329], ["O", 0.16, 0.9851, 0.8554], ["Sr", 0.2518, 0.5794, 0.7751], ["O", 0.2682, 0.7576, 0.8156], ["Ti", 0.1574, 0.6539, 0.6241], ["O", 0.1507, 0.8043, 0.6054], ["O", 0.148, 0.3007, 0.962], ["Ti", 0.3225, 0.988, 0.9514], ["Ti", 0.3215, 0.8943, 0.6739], ["O", 0.8481, 0.507, 0.8874], ["O", 0.6697, 0.4336, 0.7915], ["O", 0.4875, 0.3232, 0.8417], ["Sr", 0.338, 0.3328, 0.9308], ["O", 0.344, 0.1827, 0.6085], ["O", 0.1186, 0.093, 0.7843], ["Sr", 0.5653, 0.4633, 0.7463], ["O", 0.372, 0.0596, 0.6579], ["O", 0.6552, 0.4088, 0.6998], ["Sr", 0.9681, 0.1696, 0.8057], ["O", 0.4996, 0.3391, 0.6477], ["Ti", 0.2372, 0.2275, 0.7595], ["Sr", 0.9735, 0.3782, 0.8748], ["O", 0.8465, 0.1618, 0.6052], ["O", 0.6567, 0.2988, 0.9611], ["O", 0.5664, 0.3495, 0.8983], ["O", 0.5038, 0.0459, 0.6074], ["O", 0.1697, 0.8283, 0.9626], ["O", 0.3082, 0.1417, 0.9626], ["Sr", 0.6138, 0.7976, 0.8757], ["O", 0.6478, 0.1355, 0.7159], ["O", 0.1574, 0.6607, 0.8737], ["O", 0.127, 0.4678, 0.832]]}, "definitions": "The barrier for holes is the channel's valence edge less the insulator's, and that for electrons is the insulator's conduction edge less the channel's. By our own rule, the glass's valence edge passes over one filled level for every 20 anions, which in oxides usually puts it 0.2 to 0.7 eV under the highest, and with nitrogen can put it further. Its conduction edge passes over up to as many empty levels that are spread over fewer than ten atoms.", "run_times": ["r²SCAN and HSE06 on the channel's crystal (4 atoms): 11 s on 16 vCPUs (Intel Xeon).", "melt, quench and vibrations of the glass with PET-MAD, 6 runs (103 atoms): 1,849 to 2,406 s each on 4 vCPUs (AMD EPYC).", "r²SCAN relaxation of the glass in the DFT code, 6 runs (103 atoms): 170 to 1,278 s each on 16 vCPUs (AMD EPYC, Intel Xeon).", "levels of the glass in the DFT code, once with HSE06 and twice with dielectric-dependent PBE0, 6 runs (103 atoms): 339 to 687 s each on 16 vCPUs (AMD EPYC, Intel Xeon).", "melt and quench of the insulator on the channel with PET-MAD, 10 runs (285 atoms): 785 to 4,150 s each on 16 vCPUs (AMD EPYC, Intel Xeon).", "r²SCAN relaxation of the stack in the DFT code, 10 runs (375 atoms): 524 to 1,068 s each on 16 vCPUs (AMD EPYC, Intel Xeon)."]}